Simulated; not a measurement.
{"title": "On bare amorphous HfO₂, one Hf atom takes 2 hfac", "sort": "removal by an acid", "process": "A model of a step in thermal atomic layer etching. Materials and reagents are varied systematically, so this pair needn't be a known or workable etch.", "surface": "bare amorphous HfO₂. The reacting atom is one of the top Hf atoms, chosen for its low coordination. It starts with 5 O as neighbours.", "notation": "Each energy is that of its equation's right side less the left, so it's negative where energy is released. What isn't in square brackets is a gas. hfac is hexafluoroacetylacetonate.", "series": [{"series": "On oxides, a metal atom takes 2 hfac", "what_changes": "the surface", "here": "bare amorphous HfO₂"}, {"series": "On bare amorphous HfO₂, one Hf atom takes 2 of an anionic ligand", "what_changes": "the ligand", "here": "hfac"}, {"series": "On bare amorphous HfO₂, one Hf atom takes one hfac after another", "what_changes": "their number", "here": 2}], "method": {"slab": "The slab was cut from a glass that the learned potential PET-MAD-S 1.6 quenched from the melt, and that r²SCAN+rVV10 relaxed to zero stress. Its lower part is held, and carries three split water molecules. That potential placed the water, and annealed the slab, and r²SCAN+rVV10 then chose among several forms. For this record DFT relaxed all but the 49 held atoms of the slab's 93 (Hf₂₈H₆O₅₉), in a periodic cell of 11.05 by 10.82 Å at 92° (1.19 nm²) that is 30 Å high.", "dft": "Plane-wave PAW DFT in our DFT code, with a cutoff of 570 eV (around which the plane waves fade out), the Γ point alone, Gaussian smearing of 0.02 eV and a dipole correction. Each gas is one molecule in a box, at the same cutoff. Structures were converged on r²SCAN+rVV10's own forces, to 0.03 eV/Å unless a doubt says otherwise, by our optimiser, in which a learned potential only chooses the next point. Each energy is then a single point with a search for lower electronic states, magnetic ones included. The values in HSE06-D3(BJ), rev-vdW-DF2, RPBE and ωB97M-V are such single points on r²SCAN+rVV10's structures, and not those methods' own minima or saddles. RPBE has no dispersion term, so can put a state that dispersion binds, as it does a large adsorbed molecule, far too high.", "search": "Each changed surface was searched with the potential PET-MAD-S 1.6, learned from r²SCAN without spin, with D3(BJ) added, in 480 to 528 relaxations from random starts, short hot dynamics, ligands placed anew, hops of anions and hops of protons. Only forms in which every ligand is whole and bonded to the reacting atom, and no other metal atom has moved by over 1.6 Å, were counted. Those counts include a deeper search, from new starts and with more moves of anions, for the surface with 1 hfac on its Hf atom and 1 H on its O atoms and the surface with 2 hfac on its Hf atom and 2 H on its O atoms. For the surface with 2 hfac on its Hf atom and 2 H on its O atoms, DFT also relaxed a form that was found from another start, or on the matching slab of Zr. Molecules' shapes and spins were searched with the learned potential OrbMol-v2. DFT relaxed the lowest one or few of each, and its own lowest is given. A lower form may exist."}, "known_errors": ["This sort missed our check against whether acetylacetone etches oxide powders continuously, a little or not at all, which tests only an order. Over 9 cases, the energy of an atom's whole removal from one flat face in r²SCAN+rVV10 put 7 of 20 like pairs (35%) in the measured order, where the mark was 75% and chance gives 50%. So these energies alone don't tell which oxides an acid etches. No other acid was tested. Split afterwards, 4 of 6 pairs of one valence were right, but only 3 of the other 14. The likely reason is that these energies lack the entropy of the gas that is used up, and so favour a metal that takes more ligands.", "A search with twice the effort and another seed led DFT to a form of one of the changed surfaces over 0.1 eV lower in 11 of 46 repeated cases (by up to 1.33 eV). Those repeats were made without any deeper search. On halides, slabs with 1.5 to 2.1 times the atoms changed 12 cases' energies by 0.076 eV on average (2.1% of their mean size), and by at most 0.22. VASP, on the same structures and where it found the same total moments, changed 26 cases' energies by 0.035 eV on average (1.3% of their mean size), and by at most 0.18. A finer k-mesh changed 24 cases' energies by 0.007 eV on average (0.2% of their mean size), and by at most 0.08.", "With two or more ligands on the atom, one search alone can miss a far lower form. ", "Molecules and crystals passed our check of the changes between like cases, against measured or tabulated enthalpies, which include the vibrations that these energies lack. r²SCAN+rVV10's mean errors, with their shares of the enthalpies' mean size, were 0.17 eV (5%) for 19 sublimations of halides, 0.10 eV (9%) for 13 gaseous dimers and adducts, 0.31 eV (33%) for 9 gas reactions that each exchange two to four F for Cl (half of it from InF₃ alone) and 0.33 eV (35%) for 4 reactions that form gaseous acetylacetonates. In the first two groups its values mostly lie above the enthalpies. On r²SCAN+rVV10's structures the four shares were 4, 8, 50 and 52% in HSE06-D3(BJ); 11, 10, 39 and 46% in rev-vdW-DF2; 43, 42, 41 and 53% in RPBE; 4, 5, 35 and 24% in ωB97M-V.", "Energies are electronic ones, extrapolated to no smearing, with no zero-point, thermal or entropy terms and no spin–orbit coupling. They hold for this slab and coverage, and the slab's size wasn't varied for this case.", "These are differences between minima. No barrier was calculated, nor any decomposition of the ligands, and each gas is the one written molecule, though some would condense or form larger ones."], "doubts": ["This is one patch of 1.2 nm² of one glass, whose sites differ from each other and from other patches'.", "Some of these results are doubtful; see the notes after them."], "values": [{"quantity": "energy to take up the last ligand from its acid", "definition": "[the surface with 1 hfac on its Hf atom and 1 H on its O atoms] + Hhfac → [the surface with 2 hfac on its Hf atom and 2 H on its O atoms]", "eV": {"r²SCAN+rVV10": -1.93, "HSE06-D3(BJ)": -1.56, "rev-vdW-DF2": -1.27, "RPBE": 0.97, "ωB97M-V": -2.0}, "agreement": "The 4 methods with dispersion agree on the sign, and span 0.73 eV, or 38% of r²SCAN+rVV10's value. RPBE, without dispersion, has the opposite sign to r²SCAN+rVV10."}], "notes": ["In the search for the surface with 1 hfac on its Hf atom and 1 H on its O atoms, the learned potential met a form 1.35 eV below its own lowest, in which a ligand broke up or bonded to another atom than a metal's, and which DFT didn't calculate. That form was passed over, so the state may be metastable.", "In the search for the surface with 2 hfac on its Hf atom and 2 H on its O atoms, the learned potential met a form 0.94 eV below the given one, in which a ligand broke up or bonded to another atom than a metal's, and which DFT didn't calculate. That form was passed over, so the state may be metastable."], "states": {"about": "All of these are r²SCAN+rVV10's, unless a key names another method. An atom's number is its place in the cell, and a bonded neighbour is any atom within about 1.3 times the sum of the covalent radii. A slab's gap and edges are those of the whole thin slab at its k-points, surface states and underside included, so they aren't the material's own. The dipole is the whole cell's, and is positive where its positive end is on top. Numbers differ from state to state. Positions are those of the reacting atom, its ligands and their bonded neighbours, or of the atoms around a vacancy, with the vacuum along +z.", "each": [{"state": "the starting surface", "formula": "Hf₂₈H₆O₅₉", "bonded_neighbours_Å": {"Hf84": "O68 2.01, O83 2.01, O54 2.02, O81 2.06, O78 2.22"}, "bonds_that_tie_it_to_the_surface_Å": {"Hf84": [2.01, 2.01, 2.02, 2.06, 2.22]}, "bader_charges_e": {"Hf84": 2.67}, "gap_eV": {"r²SCAN+rVV10": 4.29, "HSE06-D3(BJ)": 5.35}, "band_edges_from_the_vacuum_eV": {"r²SCAN+rVV10": {"highest_filled": -7.09, "lowest_empty": -2.8}, "HSE06-D3(BJ)": {"highest_filled": -7.79, "lowest_empty": -2.43}}, "dipole_e_Å": -0.37}, {"state": "the surface with 1 hfac on its Hf atom and 1 H on its O atoms", "formula": "Hf₂₈C₅H₈O₆₁F₆", "other_starts_relaxed_by_dft_lie_higher_by_eV": [0.09], "bonded_neighbours_Å": {"Hf84": "O81 2.04, O68 2.06, O106 2.11, O78 2.11, O83 2.13, O54 2.14", "H108": "O82 0.96"}, "bonds_that_tie_it_to_the_surface_Å": {"Hf84": [2.04, 2.06, 2.11, 2.13, 2.14]}, "ligands'_bonds_to_metal_atoms_Å": ["hfac: O94–Hf79 2.12, O106–Hf84 2.11"], "rise_from_its_starting_place_Å": 0.11, "bader_charges_e": {"Hf84": 2.74, "O94": -1.25, "O106": -1.25, "sum over the ligands": -0.77}, "gap_eV": {"r²SCAN+rVV10": 2.56, "HSE06-D3(BJ)": 3.61}, "dipole_e_Å": -0.17}, {"state": "the surface with 2 hfac on its Hf atom and 2 H on its O atoms", "formula": "Hf₂₈C₁₀H₁₀O₆₃F₁₂", "other_starts_relaxed_by_dft_lie_higher_by_eV": [0.46, 0.46, 0.5, 0.7], "bonded_neighbours_Å": {"Hf84": "O81 2.06, O68 2.08, O83 2.12, O78 2.16, O96 2.21, O54 2.28, O110 2.29", "H94": "O82 0.96", "H95": "O72 0.97"}, "bonds_that_tie_it_to_the_surface_Å": {"Hf84": [2.06, 2.08, 2.12, 2.16, 2.28]}, "ligands'_bonds_to_metal_atoms_Å": ["hfac: O96–Hf84 2.21, O108–Hf71 2.19", "hfac: O110–Hf84 2.29, O122–Hf79 2.18"], "rise_from_its_starting_place_Å": 0.29, "bader_charges_e": {"Hf84": 2.78, "O96": -1.24, "O108": -1.25, "O110": -1.21, "O122": -1.28, "sum over the ligands": -1.63}, "gap_eV": {"r²SCAN+rVV10": 2.56, "HSE06-D3(BJ)": 3.58}, "band_edges_from_the_vacuum_eV": {"r²SCAN+rVV10": {"highest_filled": -6.67, "lowest_empty": -4.11}, "HSE06-D3(BJ)": {"highest_filled": -7.33, "lowest_empty": -3.75}}, "dipole_e_Å": -0.09}, {"state": "Hhfac", "formula": "C₅H₂O₂F₆", "bonded_neighbours_Å": {"H1": "O14 1.01"}, "bader_charges_e": {"H1": 0.65, "O14": -1.16}}]}, "notes_on_the_results": {"doubts": ["In the surface with 2 hfac on its Hf atom and 2 H on its O atoms the ligands come within 2.7 Å of their periodic images, so its energy is that of a crowded layer."]}, "run_times": ["r²SCAN+rVV10 relaxation in our DFT code, with the learned potential PET-MAD choosing the steps, 8 runs (93 to 123 atoms): 36 to 179 s each on 16 vCPUs (AMD EPYC, AMD EPYC 9755).", "r²SCAN+rVV10 single point in our DFT code, with a search for lower electronic states, 8 runs (93 to 123 atoms): 105 to 533 s each on 16 vCPUs (AMD EPYC, Intel Xeon, Intel Xeon 6975P-C).", "search for low forms with the learned potential PET-MAD and D3(BJ), 6 runs (96 to 123 atoms): 1,387 to 2,976 s each on 16 vCPUs (AMD EPYC, Intel Xeon).", "search for low forms with the learned potential PET-MAD and D3(BJ) (93 atoms): 1,671 s on 32 vCPUs (AMD EPYC).", "rev-vdW-DF2 single point in our DFT code, with a search for lower electronic states, 3 runs (93 to 123 atoms): 45 to 77 s each on 16 vCPUs (AMD EPYC).", "RPBE single point in our DFT code, with a search for lower electronic states, 3 runs (93 to 123 atoms): 38 to 65 s each on 16 vCPUs (AMD EPYC).", "HSE06-D3(BJ) single point in our DFT code, with a search for lower electronic states, 2 runs (93 to 108 atoms): 17 to 22 s each on one H200.", "ωB97M-V single point in our DFT code, with a search for lower electronic states, 2 runs (93 to 108 atoms): 42 to 49 s each on one H200.", "HSE06-D3(BJ) single point in our DFT code, with a search for lower electronic states (123 atoms): 23 s on one H100.", "ωB97M-V single point in our DFT code, with a search for lower electronic states (123 atoms): 49 s on one H100.", "search for a molecule's low forms with the learned potential OrbMol-v2 (15 atoms): 82 s on 8 vCPUs (AMD EPYC).", "r²SCAN+rVV10 relaxation of a molecule in our DFT code, with the learned potential OrbMol-v2 choosing the steps (15 atoms): 27 s on 16 vCPUs (AMD EPYC).", "r²SCAN+rVV10 single point of a molecule in our DFT code, with a search for lower electronic states (15 atoms): 29 s on 16 vCPUs (AMD EPYC).", "rev-vdW-DF2 single point of a molecule in our DFT code, with a search for lower electronic states (15 atoms): 20 s on 16 vCPUs (AMD EPYC).", "RPBE single point of a molecule in our DFT code, with a search for lower electronic states (15 atoms): 13 s on 16 vCPUs (AMD EPYC).", "HSE06-D3(BJ) single point of a molecule in our DFT code, with a search for lower electronic states (15 atoms): 19 s on one H200.", "ωB97M-V single point of a molecule in our DFT code, with a search for lower electronic states (15 atoms): 22 s on one H200."]}